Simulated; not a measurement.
{"formula": "K2Ba2NpO6", "space_group": "C2/m", "property": "orbital make-up of the electronic states", "method": {"name": "r²SCAN+U (U = 1 eV on Np), with Löwdin's projections of the states", "program": "dft", "known_error": "We haven't tested it with a U on an f shell, and without a U another choice of orbitals often changes a share by 10 to 60% of itself, and typically moves a centre by 0.1 eV, or by 0.3 for an early metal's d and 0.7 for a metal's p."}, "notes": ["The DFT code projects the states on free atoms' orbitals, made orthogonal by Löwdin's method, and our own script averages over energy, so counts and shares are approximate.", "A shell's centre is the mean energy of the middle 80% of its filled states, over all its element's atoms, and its marks are the means around their 10% and 90% points. Its count includes its share of the bonds, so a formally empty shell has one too.", "What a shell has below the lowest energy that is counted, as in the 2s bands of N, O and F, is left out, so its count can be short.", "Energies are from the valence-band top, and states are counted down to −12 eV, or −17 for K 3p and Ba 5p. A shell may have gaps between its marks, so its centre is a mean and needn't be a level. Weight in a distant band can pull a mark far out, and the centre too.", "The U lowers the filled states of the shell that it acts on and raises the empty ones, so these figures depend on its size.", "In reality the 5f states of Np are much changed by spin–orbit coupling and by correlation, which are left out, so their figures are only a rough guide.", "The shares of the highest filled and the lowest empty state are means over any states that are degenerate with them. Those within 0.3 eV can differ, since a flatter band nearby can outweigh that state.", "The rest of the states lies in shells that aren't named, such as most elements' outer s, or in no orbital, as between the atoms. Most metals' empty p shells aren't projected on, so their neighbours' counts and shares take in part of that weight.", "The empty d shell of Ba is projected on for the shares, and not for the counts.", "The d shells of Ba and Np are wide enough to take in part of the neighbours' states, so their weight in the filled states can be too high.", "These states are calculated without spin–orbit coupling, which would split Ba 5p.", "The remaining notes are on the crystal's structure and ground state.", "The ground state's moments on neptunium are the spins alone, without the orbital moments that spin–orbit coupling brings. The real moments on neptunium, and their order, may be quite different, or they may vanish.", "With spin–orbit coupling a gap in r²SCAN+U is usually too narrow, so it needn't be nearer the real one than the gap without.", "r²SCAN+U can choose the wrong magnetic order, or give one to a crystal that really has none."], "caution": "The crystal's structure or ground state is in some doubt; see the notes after the results.", "values": {"filled_shells": {"K 3p": {"electrons_per_atom": 6.0, "centre_eV": -12.73, "lower_mark_eV": -12.9, "upper_mark_eV": -12.6}, "Ba 5p": {"electrons_per_atom": 5.9, "centre_eV": -10.79, "lower_mark_eV": -11.2, "upper_mark_eV": -9.7}, "Np 6d": {"electrons_per_atom": 1.7, "centre_eV": -2.54, "lower_mark_eV": -3.5, "upper_mark_eV": -2.0}, "Np 5f": {"electrons_per_atom": 3.6, "centre_eV": -1.04, "lower_mark_eV": -2.0, "upper_mark_eV": 0.0}, "O 2p": {"electrons_per_atom": 4.9, "centre_eV": -1.5, "lower_mark_eV": -2.7, "upper_mark_eV": -0.4}}, "shares_within_0.3_eV_of_the_valence_band_top_percent": {"O 2p": 53, "Np 5f": 40, "Ba 5d": 1, "the rest": 6}, "shares_within_0.3_eV_of_the_conduction_band_bottom_percent": {"Np 5f": 82, "O 2p": 11, "Ba 5d": 3, "the rest": 3}, "shares_of_the_highest_filled_state_percent": {"Np 5f": 79, "O 2p": 19, "the rest": 2}, "shares_of_the_lowest_empty_state_percent": {"Np 5f": 71, "Ba 5d": 11, "O 2p": 6, "the rest": 12}, "other_spins_edge_below_the_valence_band_top_eV": 0.14, "other_spins_edge_above_the_conduction_band_bottom_eV": 0.17, "top_and_bottom_have_opposite_spins": false}, "structure": {"cell": {"a": 6.676, "b": 11.092, "c": 6.564, "beta": 106.15}, "sites": [["K", "4g", 0, 0.1553, 0], ["Ba", "4h", 0, 0.3385, 0.5], ["Np", "2c", 0, 0, 0.5], ["O", "4i", 0.1998, 0, 0.3097], ["O", "8j", 0.1804, 0.1393, 0.6763]], "relaxed_in": "r²SCAN+U (U = 1 eV on Np)", "starting_structure": "a calculated one from the Alexandria database"}, "ground_state": {"method": "r²SCAN+U", "program": "dft", "energy_above_hull_meV_per_atom": 46, "magnetic_order": "ferromagnetic", "kind_of_order_is_decided_in_this_method": false}, "notes_on_the_results": {"notes": ["The highest energy at which K 3p holds most of the states is −12.54 eV, and the next band begins 1.25 eV above that. The highest energy at which Ba 5p holds most of the states is −10.29 eV, and the next band begins 7.25 eV above that.", "The remaining notes are on the crystal's structure and ground state.", "The magnetic order is undecided, since the lowest states are too close to rank with confidence.", "The gap depends on the order: in r²SCAN+U and on the same k-points, another state, with opposed spins and no net moment, has a gap that is 0.07 eV wider.", "The electrons with a U may settle in several states, and this is the lowest that a search found in this cell."]}, "run_times": {"this_property": ["r²SCAN+U single point with density of states, 2 runs (11 atoms, 100 k-points, 900-point k-mesh for the density of states, spin-polarised): 66 to 87 s each on 16 vCPUs (Intel Xeon).", "Of these, the runs added for the analysis of the shells (methods run: r²SCAN+U) used 23 vCPU-minutes.", "Of these, the runs added for the analysis of the band edges (methods run: r²SCAN+U) used 18 vCPU-minutes.", "A calculation may also rest on runs that weren't added for it."]}}